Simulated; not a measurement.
{"formula": "C11H14BrNO3", "space_group": "P2_1", "property": "Bader charges", "method": {"name": "r²SCAN+rVV10, with Bader's analysis of the density", "program": "our DFT code", "known_error": "In our tests on over 100 crystals, our DFT code's and VASP's mean charges of an element differed by 0.01 e in the median, and by about 0.3 e at most, in perchlorates, where our DFT code's match a calculation with all the electrons."}, "notes": ["Sites are numbered by element in the order of the structure's list, and are given only where an element's atoms differ by 0.05 e or more.", "A Bader charge is not an oxidation state: in a salt it's usually smaller, and in an alloy it also counts how the atoms share the space.", "Our own script averages the atoms' charges, and gives any maximum of the density on a bond between two like atoms of a non-metal or metalloid to those atoms.", "The remaining notes are on the crystal's structure and ground state.", "In a crystal of molecules, the gap in r²SCAN+rVV10 was typically 35 to 45% narrower than by G₀W₀ in our tests."], "values": {"mean_charges_e": {"C": 0.31, "H": 0.1, "O": -1.13, "N": -1.32, "Br": -0.09}, "charges_of_unlike_sites_e": {"C1": -0.03, "C2": 0.95, "C3": 0.47, "C4": 0.54, "C5": 0.56, "C6": -0.01, "C7": 0.05, "C8": -0.16, "C9": 0.01, "C10": 0.1, "C11": 0.94, "H1": 0.08, "H2": 0.07, "H3": 0.01, "H4": 0.63, "H5": 0.02, "H6": 0.07, "H7": 0.03, "H8": 0.03, "H9": 0.06, "H10": 0.04, "H11": 0.02, "H12": 0.11, "H13": 0.09, "H14": 0.1, "O1": -1.11, "O2": -1.09, "O3": -1.19}, "mean_basin_volumes_Å3": {"C": 8.3, "H": 6.4, "O": 14.1, "N": 23.4, "Br": 37.8}}, "structure": {"cell": {"a": 9.877, "b": 5.746, "c": 11.306, "beta": 114.67}, "sites": [["C", "2a", 0.0332, 0, 0.1817], ["C", "2a", 0.0504, 0.7428, 0.214], ["C", "2a", 0.09, 0.0348, 0.6973], ["C", "2a", 0.1769, 0.06, 0.8442], ["C", "2a", 0.1788, 0.0848, 0.6184], ["C", "2a", 0.2017, 0.6518, 0.2339], ["C", "2a", 0.2553, 0.3215, 0.6504], ["C", "2a", 0.2908, 0.2507, 0.8776], ["C", "2a", 0.3287, 0.3648, 0.7939], ["C", "2a", 0.366, 0.337, 0.5867], ["C", "2a", 0.4318, 0.5659, 0.5997], ["H", "2a", 0.041, 0.8609, 0.6729], ["H", "2a", 0.048, 0.0316, 0.0927], ["H", "2a", 0.0768, 0.5602, 0.8317], ["H", "2a", 0.0732, 0.9261, 0.448], ["H", "2a", 0.1173, 0.098, 0.2611], ["H", "2a", 0.1694, 0.4548, 0.6048], ["H", "2a", 0.2102, 0.4656, 0.2539], ["H", "2a", 0.2205, 0.6826, 0.1468], ["H", "2a", 0.2304, 0.898, 0.892], ["H", "2a", 0.2653, 0.9496, 0.6437], ["H", "2a", 0.2871, 0.7431, 0.3157], ["H", "2a", 0.3076, 0.2973, 0.483], ["H", "2a", 0.4137, 0.499, 0.8289], ["H", "2a", 0.4544, 0.2072, 0.6284], ["O", "2a", 0.0263, 0.7028, 0.3305], ["O", "2a", 0.0615, 0.1077, 0.885], ["O", "2a", 0.0868, 0.0836, 0.4835], ["N", "2a", 0.4811, 0.7515, 0.6123], ["Br", "2a", 0.3811, 0.327, 0.0581]], "relaxed_in": "r²SCAN+rVV10", "starting_structure": "a measured one from the Crystallography Open Database"}, "ground_state": {"method": "r²SCAN+rVV10", "program": "our DFT code", "energy_above_hull_meV_per_atom": 271, "magnetic_order": "none"}, "notes_on_the_results": {"notes": ["The basins leave out 3% of the cell, where the density is under 0.001 electrons per bohr³.", "The remaining notes are on the crystal's structure and ground state.", "Its volume ends 6% smaller than in the measured structure from which it began. The calculation leaves out thermal and zero-point expansion."]}, "run_times": {"this_property": ["Our DFT code, r²SCAN+rVV10 single point with Bader charges (60 atoms, 80 k-points): 38 s on 16 vCPUs (AMD EPYC)."]}}